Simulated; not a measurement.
{"formula": "Sr2Rh4GaAs3", "space_group": "P-4m2", "property": "optical response and colour of a metal", "method": {"name": "r²SCAN", "program": "dft", "known_error": "In our tests on 21 metals, its reflectance near 633 nm missed the measured one by 4 percentage points in the median, but by 19 to 28 in copper, TiN and AuAl₂, and in an earlier test by 38 in VN."}, "notes": ["The spectrum is that of independent particles, without local fields or spin–orbit coupling. The free electrons' damping isn't calculated, but taken as 0.1 eV. The transitions between bands are smeared by 0.1 eV, and their lifetimes, which would smooth peaks and dips, are left out.", "A reflectance is a flat surface's at normal incidence, and the colour is that of its mirror reflection in daylight. They and ε are means over polarisations. The film is free-standing and has that mean ε, and the sunlight is AM1.5G. The sphere is far smaller than the wavelength, and a value for a range is a mean over photon energy.", "The lowest plasmon is taken as the first energy at which ε₁ rises through zero with an ε₂ under 2, or under 5 if that zero is sharp. The strongest peak of energy loss can lie far higher. Over 8 eV ε₁ often grazes zero, so the plasmon can be many eV wide, and another zero could have counted. Its energy hasn't been tested against measurement."], "values": {"unscreened_plasma_energy_of_free_electrons_eV": 3.52, "least_unscreened_plasma_energy_over_polarisations_eV": 2.8, "polarisation_of_plasmon_and_onset": "across c", "lowest_plasmon_eV": 14.41, "interband_onset_eV": null, "reflectance_percent": {"450 nm": 46, "550 nm": 53, "633 nm": 54, "650 nm": 55}, "permittivity_at_633_nm": {"ε1": -3.5, "ε2": 13}, "interband_ε2": {"0.5 eV": 71, "0.75 eV": 46, "1 eV": 35, "1.25 eV": 26, "1.5 eV": 23, "2 eV": 13, "3 eV": 7.8, "5 eV": 5.4}, "plasmonic_quality_−ε1/ε2_at_633_nm": 0.28, "colour_CIELAB": {"L*": 78, "a*": -1, "b*": 6, "C*": 7}, "sunlight_absorbed_by_an_opaque_piece_percent": 41, "daylight_through_a_10_nm_film_percent": 34, "width_of_hyperbolic_range_eV": 0.0, "absorption_of_a_small_sphere_in_water_um2_per_um3": {"400 to 700 nm": 25, "700 to 1350 nm": 5.7}, "mean_interband_ε2_from_800_to_2500_nm": 38}, "structure": {"cell": {"a": 4.252, "c": 10.264}, "sites": [["Sr", "2g", 0, 0.5, 0.2534], ["Rh", "1a", 0, 0, 0], ["Rh", "1b", 0.5, 0.5, 0], ["Rh", "2g", 0, 0.5, 0.6275], ["Ga", "1c", 0.5, 0.5, 0.5], ["As", "1d", 0, 0, 0.5], ["As", "2g", 0, 0.5, 0.8672]], "relaxed_in": "r²SCAN", "starting_structure": "a calculated one from the Alexandria database"}, "ground_state": {"method": "r²SCAN", "program": "dft", "energy_above_hull_meV_per_atom": 51, "magnetic_order": "none"}, "notes_on_the_results": {"notes": ["The free electrons' plasma energy is 3.52 eV (3.8 across c and 2.8 along c). The plasmon is given for light polarised across c, where the crystal conducts best. That polarisation's ε₁ first rises through zero at 1.97 eV, but with an ε₂ of 14 that is too damped to count as a plasmon. The lowest zero that is sharp, or has little loss, is the plasmon at 14.41 eV.", "Up to 8 eV, the mean ε₂ of the transitions between bands has a local peak of 6.8 at 6.1 eV. For light polarised across c, the ε₂ of the transitions between bands is already over 1 at 0.3 eV, the lowest energy that is looked at, so no onset is given. A clear window, in which it stays under 1 just above the plasmon, is looked for only where the plasmon lies under 5 eV.", "At 633 nm, by axis, ε is −0.11 + 13i across c and −10 + 11i along c. Depending on the polarisation, it reflects 47% across c and 68% along c, a contrast of 20 points by the unrounded values.", "Between 0.5 and 5 eV, a small sphere of it in water absorbs with its most prominent peak at 3.44 eV, where its cross-section for each volume is 49 μm² per μm³ and ε is −0.19 + 4.3i for the polarisation that absorbs most. The sphere's plasmon needs ε₁ near −3.5 and a small ε₂.", "From 3.47 eV to 3.67 eV, ε₁ is negative for one polarisation and positive for another, and that is the widest of several such stretches. But to count as hyperbolic it has to be larger in size than ε₂ in both, and no such range is 0.05 eV wide. Within that stretch it comes nearest at 3.52 eV, where ε is −0.46 + 6.6i across c and 0.35 + 4.1i along c."]}, "run_times": {"this_property": ["r²SCAN single point with independent-particle optics (10 atoms, 294 k-points, 147-point k-mesh for the optics, 161 bands, k·p interpolation between the k-points): 2.6 min on 4 vCPUs (Intel Xeon)."]}}